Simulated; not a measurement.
{"material": "amorphous SiO₂/largely crystalline HfO₂ with an oxide layer of 75% Sn and 25% Na", "family": "dipole layers between amorphous silica and largely crystalline hafnia", "design": {"dopant": "Na", "codopant": "Sn", "share": 75}, "added_cations_1e14_per_cm2": {"Na": 1.81, "Sn": 5.44}, "method": "Learned potentials made this structure. NEP89 quenched the two films, and PET-MAD relaxed them, and then, with every mass set to 25 u, melted the middle of the stack at 5000 K, held it at 3200 K for 4.5 ps, cooled it to 1400 K in 9 ps and then to 100 K, and relaxed it. r²SCAN at 500 eV (PAW, Γ point, dipole correction) then relaxed it for up to 12 steps, towards 0.12 eV/Å. Atoms tagged 0 stayed where the potentials put them, and those tagged 2 moved as one body. The undoped stacks' and crystalline oxides' values were calculated beforehand in the DFT code, with the same PAW files. A threshold shift is the vacuum step of a blank, which is the same stack with a layer of HfO₂, less this stack's.", "check_against_measurements": "This method missed its check: for six elements, differences between mean shifts were 0.32 V off, where 0.25 was allowed and predicting no change gives 0.44. That supports a large change's direction, and not its size. The other quantities are unchecked. No measured shift was compared for Na. No measured shift was compared for Sn.", "limits": "There is no silicon channel, gate metal or fixed charge, and the layer was put at the interface by hand. The potentials have no explicit long-range electrostatics. PET-MAD's energies favour large dipoles more than r²SCAN's do, so it probably exaggerates differences between layers. The slab's free faces can set its gap. The melt's height is fixed by an assumed volume for each oxide, which the added thickness mostly repeats.", "note": "This is one small glass. Its step scatters from glass to glass by 0.6 to 1.2 V, depending on the layer, so only the mean of many is a prediction. A state's shares are as the DFT code divides it among the atoms, and another division would give other shares.", "zero_of_the_shifts": "The blank only adds HfO₂ to HfO₂, which should shift nothing, yet its vacuum step lies 0.26 ± 0.05 V from that of the stack with no layer, for an unknown cause. So the zero of these shifts is unsure by about that much, and those from the blank were mostly more negative than the measured ones.", "threshold_shift_of_all_cells_V": {"mean": -0.454, "standard_error": 0.077, "cells": 123, "mean_from_the_stack_with_no_layer": -0.196}, "r2SCAN": {"vacuum_step_hafnia_less_silica_eV": -0.859, "slab_gap_eV": 2.974, "highest_filled_state_shares": {"O": 0.95, "Si": 0.0, "Hf": 0.04, "Na": 0.0, "Sn": 0.01}, "lowest_empty_state_shares": {"O": 0.59, "Si": 0.03, "Hf": 0.05, "Na": 0.02, "Sn": 0.31}, "threshold_shift_V": -0.963, "largest_force_left_eV_per_angstrom": 0.756, "dopants": {"Na": {"effective_coordination_number": 5.13, "oxygen_bond_angstrom": 2.501, "share_of_its_oxygens_on_Si": 0.46, "share_of_its_oxygens_on_Hf": 0.38}, "Sn": {"effective_coordination_number": 5.51, "oxygen_bond_angstrom": 2.077, "share_of_its_oxygens_on_Si": 0.33, "share_of_its_oxygens_on_Hf": 0.63}}, "Si_O_Si_bridges": 43, "oxygens_on_one_Si": 11, "O_O_bonds": 0}, "structure_from_the_learned_potentials": {"cell_angstrom": [10.5, 10.5, 29.0], "elements": "O O Si O O O O O O Si Si Si Si O O Si O Si O O O Si Si O O Si O O Si O O O O Si O Si Si O O Si O O O O O O O O Si O O O Si O O O O Si Si Si Si O Si Si O O O O O Si O O Hf O O Hf O Hf Hf O O O Hf Hf O O Hf O Hf O Hf O O O Hf O Hf O O O O O Hf O O O O O O O O O O O O O O O O Hf O O Hf Hf O O O Hf O O Hf Hf O O O Hf O O Hf Hf O Hf Hf Hf Na O Sn O O O O O O Sn O O O O O Sn Sn Sn Sn Na O", "tags": "110010010100100011101110111010101001111001101001011001010110000100111010212121212121211122222212111112212222111211112111111211222211222212212122111111111111111111111", "positions_angstrom": [[2.186, 3.478, 14.672], [4.572, 8.514, 10.001], [0.344, 5.976, 6.316], [9.718, 9.804, 5.504], [1.315, 3.813, 11.768], [4.152, 6.838, 8.003], [7.251, 0.693, 5.389], [9.514, 2.544, 12.983], [0.529, 8.757, 7.623], [6.175, 1.016, 11.04], [0.458, 9.596, 8.995], [3.5, 6.407, 6.576], [4.933, 5.558, 16.11], [6.832, 5.11, 6.866], [0.654, 3.058, 8.047], [5.507, 4.121, 6.734], [6.896, 0.114, 9.857], [9.358, 8.037, 11.147], [8.182, 5.487, 9.253], [6.113, 8.684, 8.008], [3.688, 4.288, 10.415], [5.149, 3.843, 9.852], [7.595, 5.447, 10.719], [4.323, 5.068, 6.119], [0.394, 7.38, 11.403], [1.566, 8.574, 11.725], [2.328, 2.182, 10.007], [5.189, 3.599, 8.242], [0.865, 2.058, 9.319], [5.562, 2.706, 5.862], [4.805, 6.201, 14.543], [8.28, 10.356, 7.592], [7.2, 1.692, 12.157], [6.818, 10.139, 8.275], [4.544, 0.043, 5.472], [2.618, 2.178, 13.83], [2.759, 3.243, 11.2], [5.115, 10.447, 11.715], [9.579, 8.989, 9.815], [5.759, 1.071, 6.026], [3.595, 9.379, 7.623], [5.748, 7.92, 12.364], [5.491, 2.357, 10.42], [9.48, 6.137, 7.245], [3.514, 2.631, 12.508], [8.721, 3.647, 7.596], [3.735, 7.748, 5.614], [1.536, 9.377, 10.264], [0.486, 8.895, 5.989], [10.344, 2.085, 10.6], [8.187, 6.885, 11.194], [1.92, 6.02, 6.793], [4.563, 8.34, 8.427], [7.561, 3.632, 14.147], [1.916, 9.595, 5.544], [6.035, 5.08, 10.45], [0.292, 7.362, 5.419], [4.703, 8.844, 11.575], [7.977, 3.035, 12.729], [8.717, 0.44, 6.12], [3.476, 9.358, 5.994], [0.119, 4.393, 5.837], [10.071, 3.192, 6.831], [0.348, 2.521, 12.097], [9.642, 1.796, 6.119], [0.574, 0.648, 8.619], [3.173, 8.423, 12.066], [1.292, 1.532, 13.009], [6.445, 6.522, 16.28], [8.234, 5.179, 7.733], [8.221, 6.578, 14.398], [5.866, 0.78, 7.622], [6.548, 6.014, 22.085], [4.918, 5.626, 17.966], [4.799, 7.128, 21.794], [6.614, 7.11, 18.32], [6.546, 4.641, 23.557], [4.82, 4.264, 19.479], [1.3, 3.351, 23.185], [6.554, 8.59, 19.711], [3.05, 4.642, 23.556], [2.949, 9.135, 15.858], [8.299, 8.601, 23.181], [2.967, 1.788, 18.387], [1.301, 9.856, 21.598], [4.696, 2.776, 18.086], [8.297, 4.361, 19.433], [10.0, 3.231, 19.224], [3.047, 6.014, 22.082], [3.048, 9.891, 23.557], [10.049, 0.768, 22.081], [10.048, 4.644, 23.558], [3.049, 2.201, 23.611], [6.549, 7.45, 23.61], [1.211, 9.661, 19.551], [1.3, 4.605, 21.601], [7.747, 4.662, 15.836], [10.049, 5.725, 19.946], [1.511, 3.138, 17.602], [5.901, 9.146, 14.995], [8.501, 0.794, 17.994], [8.297, 4.606, 21.602], [8.299, 3.35, 23.184], [10.008, 8.84, 15.577], [10.049, 2.202, 23.609], [3.048, 7.45, 23.607], [4.799, 1.879, 21.794], [10.049, 7.453, 23.609], [4.795, 8.093, 17.958], [8.4, 5.713, 17.856], [7.985, 3.206, 17.384], [8.297, 9.855, 21.597], [1.022, 5.729, 17.811], [10.091, 0.438, 20.04], [2.969, 8.505, 19.647], [3.027, 0.55, 19.999], [8.298, 7.13, 21.793], [2.964, 5.795, 19.77], [6.621, 3.275, 19.609], [6.578, 1.767, 17.95], [8.331, 8.272, 17.966], [6.449, 0.551, 19.711], [9.964, 2.225, 17.274], [6.548, 0.765, 22.084], [1.372, 0.436, 17.935], [2.932, 3.266, 19.802], [10.048, 9.894, 23.55], [1.3, 8.601, 23.181], [4.798, 9.852, 21.6], [1.3, 1.882, 21.794], [8.368, 9.827, 19.429], [1.218, 4.365, 19.427], [4.8, 4.603, 21.599], [6.549, 2.2, 23.61], [6.549, 9.892, 23.556], [4.799, 8.598, 23.183], [3.333, 1.108, 14.786], [8.298, 1.881, 21.793], [3.048, 0.765, 22.085], [3.034, 7.042, 18.164], [1.298, 7.13, 21.792], [4.756, 9.583, 19.458], [10.048, 6.016, 22.085], [4.8, 3.35, 23.183], [2.879, 7.38, 14.272], [10.05, 8.482, 19.775], [1.113, 9.83, 16.18], [0.099, 1.042, 15.802], [0.826, 6.3, 14.714], [3.192, 5.727, 16.364], [6.619, 5.801, 19.917], [4.28, 0.229, 17.811], [9.025, 8.771, 12.579], [6.348, 7.432, 14.224], [1.185, 8.26, 17.79], [8.116, 4.244, 11.649], [5.79, 4.179, 16.006], [6.12, 1.096, 16.195], [9.922, 3.948, 16.058], [10.02, 7.638, 14.017], [9.977, 7.092, 18.309], [4.608, 10.386, 15.766], [1.311, 4.739, 15.898], [9.56, 0.286, 13.872], [1.069, 8.908, 13.249]]}, "structure_after_r2SCAN": {"cell_angstrom": [10.5, 10.5, 29.0], "elements": "O O Si O O O O O O Si Si Si Si O O Si O Si O O O Si Si O O Si O O Si O O O O Si O Si Si O O Si O O O O O O O O Si O O O Si O O O O Si Si Si Si O Si Si O O O O O Si O O Hf O O Hf O Hf Hf O O O Hf Hf O O Hf O Hf O Hf O O O Hf O Hf O O O O O Hf O O O O O O O O O O O O O O O O Hf O O Hf Hf O O O Hf O O Hf Hf O O O Hf O O Hf Hf O Hf Hf Hf Na O Sn O O O O O O Sn O O O O O Sn Sn Sn Sn Na O", "tags": "110010010100100011101110111010101001111001101001011001010110000100111010212121212121211122222212111112212222111211112111111211222211222212212122111111111111111111111", "positions_angstrom": [[2.047, 3.433, 14.585], [4.377, 8.638, 9.958], [0.344, 5.976, 6.316], [9.718, 9.804, 5.504], [1.288, 3.827, 11.708], [4.152, 6.838, 8.003], [7.251, 0.693, 5.389], [9.468, 2.808, 12.929], [0.529, 8.757, 7.623], [6.187, 1.052, 11.002], [0.458, 9.596, 8.995], [3.5, 6.407, 6.576], [4.712, 5.754, 15.747], [6.832, 5.11, 6.866], [0.654, 3.058, 8.047], [5.507, 4.121, 6.734], [6.895, 0.111, 9.85], [9.253, 8.172, 11.124], [8.103, 5.632, 9.201], [6.113, 8.684, 8.008], [3.667, 4.245, 10.439], [5.133, 3.888, 9.841], [7.52, 5.538, 10.66], [4.323, 5.068, 6.119], [0.306, 7.612, 11.556], [1.483, 8.832, 11.81], [2.29, 2.145, 9.997], [5.189, 3.599, 8.242], [0.83, 2.06, 9.304], [5.562, 2.706, 5.862], [4.678, 6.152, 14.096], [8.28, 10.356, 7.592], [7.241, 1.651, 12.131], [6.818, 10.139, 8.275], [4.544, 0.043, 5.472], [2.394, 2.123, 13.727], [2.721, 3.193, 11.188], [5.065, 10.551, 11.657], [9.54, 9.016, 9.754], [5.759, 1.071, 6.026], [3.595, 9.379, 7.623], [5.734, 7.927, 11.981], [5.561, 2.432, 10.426], [9.48, 6.137, 7.245], [3.438, 2.525, 12.503], [8.721, 3.647, 7.596], [3.735, 7.748, 5.614], [1.486, 9.482, 10.296], [0.486, 8.895, 5.989], [10.239, 2.159, 10.508], [8.189, 6.923, 11.195], [1.92, 6.02, 6.793], [4.563, 8.34, 8.427], [7.305, 3.688, 13.941], [1.916, 9.595, 5.544], [5.949, 5.201, 10.395], [0.292, 7.362, 5.419], [4.601, 8.979, 11.509], [7.916, 3.099, 12.603], [8.717, 0.44, 6.12], [3.476, 9.358, 5.994], [0.119, 4.393, 5.837], [10.071, 3.192, 6.831], [0.234, 2.581, 12.004], [9.642, 1.796, 6.119], [0.574, 0.648, 8.619], [3.088, 8.647, 12.118], [1.138, 1.513, 12.837], [6.113, 6.887, 15.858], [8.234, 5.179, 7.733], [8.054, 6.699, 14.15], [5.866, 0.78, 7.622], [6.222, 6.526, 21.568], [4.66, 6.067, 17.54], [4.473, 7.639, 21.277], [6.302, 7.528, 17.866], [6.221, 5.153, 23.04], [4.51, 4.689, 19.011], [0.974, 3.862, 22.668], [6.219, 9.018, 19.271], [2.724, 5.153, 23.039], [2.631, 9.032, 15.748], [7.973, 9.112, 22.664], [2.638, 2.227, 17.904], [0.976, 10.367, 21.081], [4.377, 3.172, 17.614], [8.031, 4.774, 18.96], [9.73, 3.694, 18.79], [2.722, 6.526, 21.565], [2.722, 10.403, 23.04], [9.723, 1.279, 21.564], [9.723, 5.155, 23.041], [2.723, 2.712, 23.094], [6.223, 7.962, 23.093], [0.889, 10.108, 19.045], [0.974, 5.117, 21.084], [7.631, 4.928, 15.474], [9.749, 6.239, 19.405], [1.201, 3.553, 17.186], [5.367, 9.252, 14.264], [8.15, 1.139, 17.488], [7.971, 5.117, 21.085], [7.973, 3.862, 22.667], [9.899, 8.764, 15.55], [9.723, 2.714, 23.092], [2.722, 7.962, 23.09], [4.473, 2.391, 21.277], [9.723, 7.965, 23.092], [4.607, 8.673, 17.295], [8.119, 6.107, 17.35], [7.792, 3.506, 17.012], [7.971, 10.367, 21.08], [0.727, 6.172, 17.219], [9.803, 0.935, 19.472], [2.759, 8.951, 19.117], [2.68, 1.001, 19.511], [7.972, 7.642, 21.276], [2.603, 6.273, 19.236], [6.317, 3.716, 19.09], [6.235, 2.19, 17.413], [7.949, 8.694, 17.463], [6.105, 1.032, 19.181], [9.693, 2.468, 16.923], [6.222, 1.276, 21.567], [1.102, 0.823, 17.357], [2.632, 3.72, 19.326], [9.722, 10.405, 23.033], [0.974, 9.112, 22.664], [4.472, 10.364, 21.083], [0.974, 2.394, 21.277], [8.035, 10.233, 18.942], [0.954, 4.894, 18.945], [4.474, 5.115, 21.082], [6.224, 2.712, 23.093], [6.224, 10.403, 23.039], [4.473, 9.11, 22.666], [2.804, 0.889, 14.734], [7.973, 2.393, 21.276], [2.722, 1.276, 21.568], [2.692, 7.609, 17.551], [0.972, 7.642, 21.275], [4.468, 10.051, 19.004], [9.722, 6.527, 21.568], [4.474, 3.861, 22.666], [2.762, 7.354, 14.021], [9.668, 8.966, 19.249], [0.959, 10.194, 15.519], [-0.415, 1.189, 15.381], [0.67, 6.321, 14.156], [2.988, 5.919, 15.914], [6.319, 6.244, 19.442], [3.919, 0.656, 17.375], [8.831, 8.957, 12.505], [6.131, 7.494, 13.884], [0.911, 8.658, 17.531], [8.017, 4.25, 11.466], [5.672, 4.429, 15.824], [5.935, 1.028, 15.809], [9.684, 4.178, 15.642], [9.864, 7.775, 13.835], [9.666, 7.576, 17.714], [4.385, 10.223, 15.627], [1.106, 4.925, 15.52], [7.791, 0.352, 14.544], [0.952, 9.209, 13.322]]}, "run_times": ["melt and quench of 2 cells with the learned potential PET-MAD, 64 runs (165 atoms): 2,116 to 9,102 s each on 4 vCPUs (AMD EPYC, Intel Xeon).", "r²SCAN relaxation, 128 runs (165 atoms): 138 to 1,027 s each on 16 vCPUs (AMD EPYC, Intel Xeon).", "HSE06 single point, 4 runs (165 atoms): 750 to 912 s each on 16 vCPUs (Intel Xeon)."]}